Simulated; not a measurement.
{"formula": "Zr5Ge3", "space_group": "P6_3/mcm", "property": "relaxed structure and ground state", "method": {"name": "OFR2", "program": "VASP 6.6.1", "in_general": "The crystal is relaxed with density functional theory in VASP, a plane-wave PAW code, using OFR2, a meta-GGA functional that takes the density's Laplacian in place of the orbitals' kinetic energy, with spin. DFT starts from a learned potential's guess (PET-MAD or PET-OMat) where that lies near the starting structure, and from the starting structure too where the guess goes far. A few collinear magnetic orders are tried wherever a moment survives, and the relaxation keeps the starting symmetry unless such an order lowers it. All this is at 0 K, for perfectly ordered crystals, without zero-point energy, spin–orbit coupling, a Hubbard U or long-range dispersion forces. VASP gives the energies, forces and stresses, and our own optimiser moves the atoms and the cell, with the stress corrected for the finite cutoff. In our tests 14 of 17 magnets with up to four atoms gave a result, for 4 to 38 core-hours each, and most larger ones hadn't after three hours on 16 CPUs. Its stress missed its energy's slope by enough to move the volumes of elemental H, Mn and Fe by 4 to 5%, and its forces on Zr were noisy by up to 0.08 eV/Å. Two elements that it doesn't take here converged in it to energies that seem too low by over 0.1 eV per atom, and a compound could do the same.", "caveats": ["In our tests this functional took one or more elements, which it isn't run on, to energies that seem too low by over 0.1 eV per atom. A compound could do the same."]}, "values": {"volume_Å3_per_atom": 19.56, "density_g_per_cm3": 7.15, "formation_energy_eV_per_atom": -0.856, "band_gap_eV": 0.0, "magnetic_order": "none"}, "structure": {"cell": {"a": 8.042, "c": 5.587}, "sites": [["Zr", "4d", "1/3", "2/3", 0], ["Zr", "6g", 0.2535, 0, 0.25], ["Ge", "6g", 0.612, 0, 0.25]], "relaxed_in": "OFR2", "starting_structure": "a calculated one from the Materials Project", "before_relaxation": {"space_group": "P6_3/mcm", "cell": {"a": 8.077, "c": 5.62}, "sites": [["Zr", "4d", "1/3", "2/3", 0], ["Zr", "6g", 0.2541, 0, 0.25], ["Ge", "6g", 0.6119, 0, 0.25]]}}, "notes_on_the_results": {"notes": ["Relaxed Zr₅Ge₃: space group P6_3/mcm, 16 atoms in the primitive cell, 19.56 Å³ per atom, 7.15 g/cm³", "Neighbours: Zr1 has 8 Zr (2 at 2.79 and 6 at 3.36 Å) and 6 Ge at 2.85 Å. Zr2 has 5 Ge (2 at 2.74, 1 at 2.88 and 2 at 3.00 Å) and 10 Zr (4 at 3.36, 4 at 3.46 and 2 at 3.53 Å). Ge has 9 Zr at 2.74 to 3.00 Å. The shortest Ge–Ge distance is 3.32 Å.", "Formation energy: −0.856 eV per atom, from hcp Zr (space group P6_3/mmc) and Ge (space group Fd-3m).", "Magnetism: no moments. No lower state came from starting with parallel spins.", "Band gap (OFR2): none, so it is a metal. The density of states at the Fermi level, averaged over about 0.1 eV, is 0.47 per eV per atom."]}, "run_times": {"this_calculation": ["VASP, OFR2 single point, 2 runs (16 atoms, light settings): 79 min (96 k-points) and 3.8 h (36 k-points, spin-polarised) on 4 vCPUs (AMD EPYC).", "VASP, OFR2 single point, 2 runs (16 atoms): 70 min (175 k-points) and 1.7 h (96 k-points, spin-polarised, light settings) on 16 vCPUs (AMD EPYC).", "The learned potential PET-OMat, finite-difference Hessian to precondition DFT's relaxation, 3 runs (16 atoms): 7 to 11 s each on 4 vCPUs, summing to 28 s.", "VASP, OFR2 relaxation, unconverged (16 atoms, 96 k-points, 26 steps): 5.5 h on 16 vCPUs (AMD EPYC).", "VASP, OFR2 relaxation, 2 runs (16 atoms, 6 steps): 62 min (96 k-points) and 64 min (175 k-points) on 16 vCPUs (AMD EPYC).", "VASP, OFR2 single point with band energies (16 atoms, 175 k-points, bands at 68 k-points): 46 min on 16 vCPUs (Intel Xeon).", "Together these used 200 vCPU-hours."]}}